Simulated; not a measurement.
{"formula": "K3Ag(SCN)4", "space_group": "P2_1/c", "property": "band gap", "method": {"name": "HSE06, without phonons or spin–orbit coupling, but for the values that name the coupling", "program": "dft", "known_error": "In our tests on crystals other than halides to which it gave 4 to 6 eV, HSE06 missed 14 measured band gaps by 0.4 eV on average, nearly always too narrow, and 28 edges of absorption by as much, either way."}, "values": {"band_gap_eV": 4.83, "gap_type": "direct", "valence_top_at": "Γ", "conduction_bottom_at": "Γ", "least_direct_gap_eV": 4.83, "band_gap_with_spin_orbit_eV": 4.82}, "structure": {"cell": {"a": 14.398, "b": 12.788, "c": 7.824, "beta": 103.27}, "sites": [["K", "4e", 0.0199, 0.243, 0.0922], ["K", "4e", 0.1974, 0.0091, 0.8444], ["K", "4e", 0.4744, 0.7473, 0.9665], ["Ag", "4e", 0.277, 0.5136, 0.8666], ["C", "4e", 0.0404, 0.5285, 0.7596], ["C", "4e", 0.1889, 0.748, 0.6955], ["C", "4e", 0.2754, 0.226, 0.2091], ["C", "4e", 0.4426, 0.0314, 0.7334], ["N", "4e", 0.0122, 0.0868, 0.8303], ["N", "4e", 0.1266, 0.6973, 0.2149], ["N", "4e", 0.2195, 0.2072, 0.707], ["N", "4e", 0.493, 0.1032, 0.7766], ["S", "4e", 0.1122, 0.0543, 0.386], ["S", "4e", 0.2773, 0.6737, 0.667], ["S", "4e", 0.3537, 0.1315, 0.2119], ["S", "4e", 0.3726, 0.5706, 0.1761]], "relaxed_in": "r²SCAN", "starting_structure": "a measured one from the Crystallography Open Database"}, "ground_state": {"method": "r²SCAN", "program": "dft", "energy_above_hull_meV_per_atom": 108, "band_gap_eV": 4.08, "magnetic_order": "none"}, "notes_on_the_results": {"notes": ["The gap with spin–orbit coupling is HSE06's, less the 0.01 eV that the coupling takes from the gap in r²SCAN on this structure."]}, "run_times": {"this_property": ["HSE06 single point with band energies (64 atoms, 4 k-points, bands at 6 k-points): 62 s on 32 vCPUs (AMD EPYC).", "r²SCAN+SOC single point with band energies (64 atoms, 12 k-points, with a search for the band edges over many further k-points): 2.6 min on 16 vCPUs (Intel Xeon).", "Together these used 74 vCPU-minutes.", "Of these, the runs added for a study of the band edges with spin–orbit coupling (methods run: r²SCAN+SOC) used 41 vCPU-minutes.", "A calculation may also rest on runs that weren't added for it."]}}